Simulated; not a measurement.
{"formula": "Y3ScO6", "space_group": "Ia-3", "property": "barrier to an ion's migration", "of": {"ion": "Y", "charge": 3, "mechanism": "interstitial", "path": "the easiest"}, "method": {"name": "HSE06 in a supercell, on paths from nudged elastic bands in the learned potential PET-MAD", "program": "The DFT code, with UPET 0.3.1 and ASE 3.30 for the paths", "known_error": "In our tests on 21 barriers of charged defects in insulators, nearly all of them vacancies, HSE06 missed the measured one by 0.16 eV on average and was too low in 17, where r²SCAN missed by 0.13 eV; none of those had a charge of over 2, for which supercells err more."}, "notes": ["The barrier is the least energy, above the lowest form of one isolated interstitial, at which the hops that were found join into an endless path. The energy to make the interstitial, its binding to other defects, and zero-point motion are left out.", "The potential's own values and the hops' lengths come from structures that the learned potential PET-MAD relaxed and DFT didn't. The potential was trained on r²SCAN, and has no notion of charge.", "HSE06 samples the supercell's whole zone with one special k-point.", "Within one search, any second potential only recalculates the energies, with no atom moved, and its figures aren't given here.", "The search follows a limited number of forms and hops, and can miss a lower path.", "Fixed settings of the search for hops, unless a run says otherwise: BFGS relaxes the defect's forms to 0.015 eV/Å or for 150 steps, whichever comes first. A band starts with 5 to 9 images between its ends, and has springs of 1 eV/Å² and the improved tangent. FIRE moves it to 0.3 eV/Å or for 25 steps, and then, with its top image climbing and looser limits for the others, to 0.04 eV/Å or for 80 steps. A band that passes a resting place is split there. A top image that hasn't settled is then moved on its own, by BFGS. A hop is given up if its ends relax to other places, if over 0.12 eV/Å is left on its top image, or if an atom jumps over 2.2 Å between images. In a larger cell BFGS relaxes each form and saddle to 0.01 eV/Å or for 110 steps, with a saddle kept from moving along its band. Any band still running 120 minutes into the search is stopped, and so is any relaxation at 180 minutes.", "Fixed settings of DFT's correction of a hop: it takes up to 10 quasi-Newton steps, which start from the potential's force constants and move no atom over 0.2 Å. They end once the next is predicted to change the energy by under 0.02 eV, or 0.06 after the last that is allowed, and that change is added. A saddle whose first forces reach 0.15 eV/Å (rms) is also tested by a step off it, if any step is left. HSE06 takes its own such steps after the semilocal functional's, from that one's geometry and force constants wherever it has settled the cell.", "The remaining notes are on the crystal's structure and ground state.", "The gap in r²SCAN is typically 20 to 30% too narrow, by our tests."], "caution": "Some of these results are doubtful; see the notes after them.", "structure": {"cell": {"a": 10.421}, "sites": [["Y", "24d", 0.2856, 0, 0.25], ["Sc", "8a", 0, 0, 0], ["O", "48e", 0.0921, 0.1357, 0.6277]], "relaxed_in": "r²SCAN", "starting_structure": "an ordered model of a disordered alloy, made by putting other elements into a structure from the Materials Project or the Crystallography Open Database and relaxing it with the learned potential PET-OMat"}, "values": {"barrier_eV": 1.48, "path_crosses_the_crystal": "in all three directions", "hops_calculated_in_DFT": [{"between": "form A and form B", "length_Å": 2.2, "direction": "along ⟨111⟩", "saddle_above_the_lowest_form_eV": 1.48}], "neighbours_of_the_moving_ion": {"at_the_limiting_saddle": "4 O at 2.06 to 2.33 Å, 1 more O at 2.52 Å and 1 Sc at 2.86 Å", "nearest_other_atom_there": "O at 2.95 Å", "nearest_O_there_had_they_not_moved": "1.63 to 2.61 Å"}, "by_the_learned_potential_alone": {"barrier_without_size_correction_eV": null, "energies_along_the_limiting_hop_without_size_correction_eV": [0.0, 0.2, 0.62, 1.12, 1.5, 1.0, 0.74], "limiting_hop_bows_by_Å": 0.4}}, "ground_state": {"method": "r²SCAN", "program": "dft", "energy_above_hull_meV_per_atom": 29, "magnetic_order": "none"}, "notes_on_the_results": {"notes": ["The supercell has 80 atoms and repeats every 10.4 Å, with the crystal's lattice held. The interstitial is made by adding Y³⁺, against a uniform background charge, so no polaron goes with it. A real interstitial may take a lower charge than that. The lattice is r²SCAN's, and HSE06's own could give another barrier. The potential has no notion of charge, so its own energies may be those of another charge.", "As the potential relaxes it in this supercell, without DFT, the interstitial can rest in several forms. Form A is at (0.12, 0.12, 0.12), with 6 O at 2.21 to 2.34 Å and 1 Sc at 2.76 Å. Form B, which is 0.73 eV higher, is at (0.00, 0.25, 0.01), with 4 O at 2.08 to 2.18 Å, 2 more O at 2.44 Å and 2 Sc at 2.94 Å.", "The barrier isn't corrected for the strain between the defect and its periodic copies, which is often worth 0.1 eV. The potential's correction, from a cell of 320 atoms (18.1 Å), wasn't applied, since its energies, on structures that it relaxed and DFT didn't, shift there against each other by up to 0.29 eV, which is more than strain would explain, so the cell's size may matter more than usual.", "For comparison, r²SCAN by the DFT code puts the limiting saddle 1.54 eV above the same form of the interstitial, in the same supercell, where HSE06 has 1.48.", "On the interstitial as r²SCAN had relaxed it, HSE06 found forces of 0.06 eV/Å (rms), so small that the gain from relaxing was only estimated. On the saddle as r²SCAN had relaxed it, HSE06 found forces of 0.09 eV/Å (rms), and took 1 step, which moved atoms by up to 0.04 Å.", "The potential's own barrier has no value, since the interstitial's forms shift against each other by 0.19 eV between supercells of 80 and 320 atoms. Taken as they stand, its energies give 1.50 eV in this supercell.", "The remaining notes are on the crystal's structure and ground state.", "The crystal lies 29 meV per atom above another structure of this formula, one built by analogy with a form of Ho₃ScO₆, in space group R-3."]}, "run_times": {"this_property": ["HSE06 single point, 4 runs: from 18 s (40 atoms, 2×2×2 k-mesh) to 53 s (81 atoms, 1 k-point, charged cell) on 16 vCPUs (AMD EPYC), summing to 2.9 min.", "r²SCAN single point, 8 runs: from 12 s (40 atoms, 2×2×2 k-mesh) to 29 s (81 atoms, 1 k-point, charged cell) on 4 vCPUs (AMD EPYC), summing to 3.2 min.", "The learned potential PET-MAD, relaxations and nudged elastic bands for an interstitial's hops (81 atoms, at least 1 path, minima and saddles relaxed again with 321 atoms): 2.7 min on 16 vCPUs (AMD EPYC).", "The learned potential PET-MAD, finite-difference Hessian to precondition DFT's steps, 2 runs (81 atoms): 2.2 min each on 4 vCPUs (AMD EPYC).", "Together these used 2.0 vCPU-hours."]}}